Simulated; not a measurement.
{"formula": "C12H8N2O7S", "space_group": "Cc", "property": "orbital make-up of the electronic states", "method": {"name": "r²SCAN+rVV10, with Löwdin's projections of the states", "program": "our DFT code", "known_error": "In our tests on 61 crystals, our DFT code and VASP agreed within 0.05 eV on a centre and 1 point on a share nine times in ten, but another choice of orbitals often changes a share by 10 to 60% of itself, and typically moves a centre by 0.1 eV, or by 0.3 for an early metal's d and 0.7 for a metal's p."}, "notes": ["Our DFT code projects the states on free atoms' orbitals, made orthogonal by Löwdin's method, and our own script averages over energy, so counts and shares are approximate.", "A shell's centre is the mean energy of the middle 80% of its filled states, over all its element's atoms, and its marks are the means around their 10% and 90% points. Its count includes its share of the bonds, so a formally empty shell has one too.", "Energies are from the valence-band top, and states are counted down to −12 eV. A shell may have gaps between its marks, so its centre is a mean and needn't be a level. Weight in a distant band can pull a mark far out, and the centre too.", "The shares of the highest filled and the lowest empty state are means over any states that are degenerate with them. Those within 0.3 eV can differ, since a flatter band nearby can outweigh that state.", "The rest of the states lies in shells that aren't named, such as most elements' outer s, or in no orbital, as between the atoms.", "The remaining notes are on the crystal's structure and ground state.", "In a crystal of molecules, the gap in r²SCAN+rVV10 was typically 35 to 45% narrower than by G₀W₀ in our tests."], "caution": "Some of these results are doubtful; see the notes after them.", "structure": {"cell": {"a": 7.862, "b": 8.682, "c": 18.387, "beta": 94.72}, "sites": [["C", "4a", 0, 0.0315, 0], ["C", "4a", 0.0098, 0.4356, 0.3205], ["C", "4a", 0.1027, 0.3163, 0.0534], ["C", "4a", 0.119, 0.2437, 0.2445], ["C", "4a", 0.1332, 0.0374, 0.0542], ["C", "4a", 0.1482, 0.3697, 0.2902], ["C", "4a", 0.1829, 0.1823, 0.0799], ["C", "4a", 0.3194, 0.2493, 0.7556], ["C", "4a", 0.3487, 0.1271, 0.8036], ["C", "4a", 0.4159, 0.3374, 0.4726], ["C", "4a", 0.4574, 0.3151, 0.7254], ["C", "4a", 0.4686, 0.1946, 0.4997], ["H", "4a", 0.0265, 0.4671, 0.8572], ["H", "4a", 0.1443, 0.4274, 0.0747], ["H", "4a", 0.1941, 0.0668, 0.5753], ["H", "4a", 0.1919, 0.2937, 0.7434], ["H", "4a", 0.2767, 0.4118, 0.3033], ["H", "4a", 0.3119, 0.3474, 0.4307], ["H", "4a", 0.4062, 0.0913, 0.4782], ["H", "4a", 0.4415, 0.4145, 0.6902], ["O", "4a", 0.0225, 0.2337, 0.4948], ["O", "4a", 0.0642, 0.1274, 0.8249], ["O", "4a", 0.2251, 0.0492, 0.3771], ["O", "4a", 0.2571, 0.1594, 0.2224], ["O", "4a", 0.3254, 0.3767, 0.924], ["O", "4a", 0.4035, 0.3564, 0.1528], ["O", "4a", 0.469, 0.0769, 0.1462], ["N", "4a", 0.2032, 0.0644, 0.8376], ["N", "4a", 0.446, 0.3806, 0.9706], ["S", "4a", 0.3486, 0.1993, 0.1496]], "relaxed_in": "r²SCAN+rVV10", "starting_structure": "a measured one from the Crystallography Open Database"}, "values": {"filled_shells": {"C 2p": {"electrons_per_atom": 2.8, "centre_eV": -4.27, "lower_mark_eV": -9.0, "upper_mark_eV": -0.6}, "H 1s": {"electrons_per_atom": 0.7, "centre_eV": -5.31, "lower_mark_eV": -9.3, "upper_mark_eV": -2.8}, "O 2p": {"electrons_per_atom": 4.5, "centre_eV": -3.21, "lower_mark_eV": -7.6, "upper_mark_eV": -0.8}, "N 2p": {"electrons_per_atom": 1.9, "centre_eV": -7.29, "lower_mark_eV": -8.0, "upper_mark_eV": -5.8}, "S 3p": {"electrons_per_atom": 1.5, "centre_eV": -6.99, "lower_mark_eV": -10.6, "upper_mark_eV": -3.4}}, "shares_within_0.3_eV_of_the_valence_band_top_percent": {"C 2p": 80, "O 2p": 17, "the rest": 2}, "shares_within_0.3_eV_of_the_conduction_band_bottom_percent": {"O 2p": 42, "C 2p": 29, "N 2p": 25, "the rest": 3}, "shares_of_the_highest_filled_state_percent": {"C 2p": 77, "O 2p": 20, "S 3p": 1, "the rest": 3}, "shares_of_the_lowest_empty_state_percent": {"O 2p": 40, "C 2p": 34, "N 2p": 23, "the rest": 3}}, "ground_state": {"method": "r²SCAN+rVV10", "program": "our DFT code", "energy_above_hull_meV_per_atom": 466, "magnetic_order": "none"}, "notes_on_the_results": {"notes": ["What a shell has below the lowest energy that is counted, as in the 2s bands of N, O and F, is left out, so its count can be short. That limit may run through a band here, so the marks and centres of S 3p may depend on it."]}, "run_times": {"this_property": ["Our DFT code, r²SCAN+rVV10 single point with density of states (60 atoms, 75 k-points, 300-point k-mesh for the density of states): 2.7 min on 16 vCPUs (AMD EPYC)."]}}